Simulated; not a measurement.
{"formula": "Yb2CuGe4O12", "space_group": "P-1", "property": "Bader charges", "method": {"name": "r²SCAN+U (U = 3 eV on Cu), with Bader's analysis of the density", "program": "our DFT code", "known_error": "In our tests on over 100 crystals, our DFT code's and VASP's mean charges of an element differed by 0.01 e in the median, and by about 0.3 e at most, in perchlorates, where our DFT code's match a calculation with all the electrons."}, "notes": ["Sites are numbered by element in the order of the structure's list, and are given only where an element's atoms differ by 0.05 e or more.", "A Bader charge is not an oxidation state: in a salt it's usually smaller, and in an alloy it also counts how the atoms share the space.", "Our own script averages the atoms' charges, and gives any maximum of the density on a bond between two like atoms of a non-metal or metalloid to those atoms.", "The values leave out spin–orbit coupling.", "The remaining notes are on the crystal's structure and ground state.", "r²SCAN binds trivalent Yb too weakly, by about 0.6 eV for each Yb atom beyond its usual error, and divalent YbCl₂ by 0.4, in our tests against measurement. It also puts Yb's filled 4f levels too high, which narrows the gap of a compound of divalent Yb or closes it.", "Beside the open 4f shell of trivalent Ce, Eu or Yb, the gap in r²SCAN+U usually opens at the 4f levels, and was 4 to 8 times too narrow in our tests on five oxides.", "With spin–orbit coupling a gap in r²SCAN+U is usually too narrow, so it needn't be nearer the real one than the gap without.", "r²SCAN+U can choose the wrong magnetic order, or give one to a crystal that really has none."], "caution": "The crystal's structure or ground state is in some doubt; see the notes after the results.", "values": {"mean_charges_e": {"Yb": 2.24, "Cu": 1.29, "Ge": 2.49, "O": -1.31}, "charges_of_unlike_sites_e": {"O1": -1.29, "O2": -1.32, "O3": -1.29, "O4": -1.28, "O5": -1.35, "O6": -1.34}, "mean_basin_volumes_Å3": {"Yb": 12.4, "Cu": 10.5, "Ge": 7.8, "O": 15.0}}, "structure": {"cell": {"a": 4.919, "b": 7.117, "c": 7.875, "alpha": 66.57, "beta": 87.01, "gamma": 77.33}, "sites": [["Yb", "2i", 0.0442, 0.7708, 0.4497], ["Cu", "1a", 0, 0, 0], ["Ge", "2i", 0.4165, 0.3817, 0.7938], ["Ge", "2i", 0.4579, 0.1658, 0.224], ["O", "2i", 0.2504, 0.0106, 0.7966], ["O", "2i", 0.2103, 0.4252, 0.6053], ["O", "2i", 0.2557, 0.7754, 0.1948], ["O", "2i", 0.2638, 0.3012, 0.0107], ["O", "2i", 0.2232, 0.066, 0.3905], ["O", "2i", 0.4136, 0.6558, 0.7133]], "relaxed_in": "r²SCAN+U (U = 3 eV on Cu)", "starting_structure": "a calculated one from the Materials Project"}, "ground_state": {"method": "r²SCAN+U", "program": "our DFT code", "energy_above_hull_meV_per_atom": 41, "magnetic_order": "antiferromagnetic"}, "notes_on_the_results": {"notes": ["The remaining notes are on the crystal's structure and ground state.", "Relaxing the crystal in its magnetic order failed or led to another order, so its structure is not its own minimum.", "The ground state's band edges weren't searched for again with spin–orbit coupling, so its gap with that may be too wide."]}, "run_times": {"this_property": ["Our DFT code, r²SCAN+U single point with Bader charges (38 atoms, 80 k-points, spin-polarised): 8.2 min on 16 vCPUs (AMD EPYC)."]}}